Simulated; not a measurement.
{"formula": "TiS2", "space_group": "R-3m", "property": "relaxed structure and formation energy", "method": {"name": "r²SCAN+rVV10", "program": "dft", "known_error": "On layered crystals in our tests, it missed measured formation enthalpies by 0.08 eV per atom and volumes by 1.9% on average."}, "notes": ["A learned potential took the relaxation's first steps, and DFT finished it. No distortion of lower symmetry was looked for, except any that an order of spins or orbitals brings, so the crystal may be unstable against one.", "The hull is built from a list of measured and predicted phases of these elements, in the same method. Most of those were relaxed by a learned potential and then loosely by DFT, which in a few left the potential's cell as it was.", "In our tests the cohesive energies of 22 transition metals missed by 0.4 eV per atom on average, and a compound carries its elements' errors in proportion.", "The formation energy is relative to ω-Ti (lower in r²SCAN+rVV10 than its usual form) and orthorhombic S₈."], "caution": "Some of these results are doubtful; see the notes after them.", "values": {"formation_energy_eV_per_atom": -1.488, "energy_above_hull_meV_per_atom": 27, "cohesive_energy_eV_per_atom": 5.18, "band_gap_eV": 0.16, "gap_is_direct": false, "least_direct_gap_eV": 0.6, "density_g_per_cm3": 2.93, "volume_Å3_per_atom": 21.16, "magnetic_order": "none", "dimensions_of_bonding": 2, "is_polar": false, "nearest_neighbours_Å": {"Ti–S": 2.42}, "neighbours": {"Ti": "6 S at 2.42 Å [TiS₆ octahedron]", "S": "3 Ti at 2.42 Å"}, "shortest_distances_of_other_pairs_Å": {"Ti–Ti": 3.41}, "lowest_mixture_of_other_formulas": [{"formula": "Ti13S24", "space_group": "P-1", "share_of_atoms": 0.822, "formation_energy_eV_per_atom": -1.558, "structure_is_from": "the Materials Project"}, {"formula": "TiS3", "space_group": "P2_1/m", "share_of_atoms": 0.178, "formation_energy_eV_per_atom": -1.161, "structure_is_from": "the Materials Project"}], "energy_above_that_mixture_meV_per_atom": -1}, "measured": ["Measured on TiS2 (CdI2 type, P-3m1): band gap 0.3 eV (single crystal).", "Measured on TiS2 (P-3m1): band gap 0.3 eV (give or take 0.1, an indirect gap, at an unstated temperature, by angle-resolved photoemission, on a nearly stoichiometric sample).", "Measured on TiS2 (P-3m1): cohesive energy 4.94 eV per atom (heats of formation).", "Measured on TiS2 (CdI2 type, P-3m1): cohesive energy 4.715 eV per atom.", "Measured on TiS2 (CdI2 type, P-3m1): density 3.242 g/cm³ (single crystal, measured density).", "Measured on TiS2 (P-3m1): density 3.22 g/cm³ (293 K).", "Measured on TiS2 (P-3m1): density 3.28 g/cm³.", "Measured on TiS2 (A (low-temperature solid), P-3m1): formation enthalpy -407.1 kJ/mol (298 K).", "Measured on TiS2 (P-3m1): formation enthalpy -426.9 kJ/mol (powder, combustion calorimetry).", "Measured on TiS2 (hexagonal, P-3m1): formation enthalpy -407.1 kJ/mol (298 K).", "Measured on TiS2 (C6, P-3m1): optical gap 0.7 eV (298 K, Ti1+xS2, x near 0).", "Measured on TiS2 (C2/m): volume 39.12 Å³/atom (diffraction)."], "structure": {"cell": {"a": 3.41, "c": 18.91}, "sites": [["Ti", "3a", 0, 0, 0], ["S", "6c", 0, 0, 0.4076]], "relaxed_in": "r²SCAN+rVV10", "before_relaxation": {"source": "a calculated one from the Materials Project", "space_group": "R-3m", "cell": {"a": 3.426, "c": 25.532}, "sites": [["Ti", "3a", 0, 0, 0], ["S", "6c", 0, 0, 0.3883]]}}, "notes_on_the_results": {"notes": ["With a gap as narrow as this crystal's, r²SCAN+rVV10 can put the wrong valley lowest, as it does in Ge.", "In a separate calculation of its elastic constants at 0 K, a strain lowered the structure's energy, so it came out mechanically unstable. These values are for it undistorted.", "The crystal's relaxation moved far from the starting structure.", "The strongest bonds, judged by their lengths, form layers, and the shortest contact between those is S–S at 3.49 Å.", "The crystal lies 27 meV per atom above another structure of this formula, one from the Materials Project in space group P-3m1. That structure has a formation energy of −1.515 eV per atom and 19.3 Å³ per atom, and is listed with 3 atoms in its primitive cell. On its own mesh of k-points, that structure's gap is 0.2 eV in r²SCAN+rVV10 (a full calculation, which looks between those k-points, may find it up to 1 eV narrower, or closed).", "No lower state came from starting with parallel or opposed spins.", "The band gap is indirect, from the zone-boundary point k = (0, 0, 1.5) to the zone-boundary point k = (0, 0.5, 1). The least direct gap lies at the zone-boundary point k = (0, 0, 1.5). Here k is in the reciprocal axes of the conventional cell.", "In r²SCAN+rVV10, a gap as narrow as this crystal's is often half the real one, or less."]}, "run_times": {"relaxation_and_ground_state": ["r²SCAN+rVV10 single point, 5 runs: from 2 s (3 atoms, 256 k-points, light settings) to 38 s (6 atoms, 128 k-points, spin-polarised, light settings) on 4 vCPUs, summing to 61 s.", "r²SCAN+rVV10 relaxation, 3 runs (3 atoms): from 8 s (338 k-points, 2 steps) to 48 s (338 k-points, 14 steps) on 4 vCPUs (AMD EPYC), summing to 68 s.", "r²SCAN+rVV10 single point with band energies, 2 runs (3 atoms, 432 k-points): 6 s (bands at 8 k-points) and 7 s (bands at 214 k-points) on 4 vCPUs (AMD EPYC).", "Together these used 9.5 vCPU-minutes."]}}